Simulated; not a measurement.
{"formula": "La2NiGa10", "space_group": "I4/mmm", "property": "relaxed structure and formation energy", "method": {"name": "r²SCAN", "program": "dft", "known_error": "On alloys and other crystals with few anions or none in our tests, it missed measured formation enthalpies by 0.05 eV per atom and volumes by 1.5% on average. Its competing phases and elements may have used one too. Put on one zero, their energies agreed within 0.13 meV per atom in nine of ten, but about one magnetic run in fifty ended in another state."}, "notes": ["A learned potential took the relaxation's first steps, and DFT finished it. No distortion of lower symmetry was looked for, except any that an order of spins or orbitals brings, so the crystal may be unstable against one.", "The hull is built from a list of measured and predicted phases of these elements, in the same method. Most of those were relaxed by a learned potential and then loosely by DFT, which in a few left the potential's cell as it was.", "In our tests the cohesive energies of 22 transition metals missed by 0.4 eV per atom on average, and a compound carries its elements' errors in proportion.", "The states at the Fermi level are averaged over about 0.1 eV.", "A label such as Ga1 counts that element's sites, in the structure's order.", "The formation energy is relative to double hcp La, ferromagnetic fcc Ni and α-Ga.", "Our list of phases has no other structure of this formula, so none was compared."], "values": {"formation_energy_eV_per_atom": -0.544, "energy_above_hull_meV_per_atom": 0, "cohesive_energy_eV_per_atom": 3.69, "band_gap_eV": 0.0, "states_at_fermi_level_per_eV_per_atom": 0.23, "unenhanced_sommerfeld_coefficient_mJ_per_K2_per_mol_of_atoms": 0.54, "density_g_per_cm3": 6.98, "volume_Å3_per_atom": 18.92, "magnetic_order": "none", "dimensions_of_bonding": 3, "is_polar": false, "nearest_neighbours_Å": {"Ga–Ga": 2.44, "Ni–Ga": 2.51, "La–Ga": 3.24}, "neighbours": {"La": "16 Ga at 3.24 to 3.54 Å", "Ni": "8 Ga at 2.51 Å [cube]", "Ga1": "8 Ga (4 at 2.58 and 4 at 3.07 Å) and 4 La at 3.54 Å [distorted cuboctahedron]", "Ga2": "5 Ga (1 at 2.44 and 4 at 2.58 Å) and 4 La at 3.37 Å", "Ga3": "5 Ga (1 at 2.44 and 4 at 2.60 Å) and 4 La at 3.24 Å", "Ga4": "2 Ni at 2.51 Å, 7 Ga (1 at 2.52, 2 at 2.60 and 4 at 3.07 Å) and 2 La at 3.29 Å"}, "shortest_distances_of_other_pairs_Å": {"La–Ni": 3.73}, "lowest_mixture_of_other_formulas": [{"formula": "LaNiGa6", "space_group": "P4/mmm", "share_of_atoms": 0.615, "formation_energy_eV_per_atom": -0.518, "structure_is_by_analogy": true}, {"formula": "LaGa3", "space_group": "C2/m", "share_of_atoms": 0.205, "formation_energy_eV_per_atom": -0.682, "structure_is_by_analogy": true}, {"formula": "LaGa6", "space_group": "C2/m", "share_of_atoms": 0.179, "formation_energy_eV_per_atom": -0.419, "structure_is_from": "our own calculations"}], "energy_above_that_mixture_meV_per_atom": -10}, "structure": {"cell": {"a": 4.342, "c": 26.095}, "sites": [["La", "4e", 0, 0, 0.1428], ["Ni", "2a", 0, 0, 0], ["Ga", "4d", 0, 0.5, 0.25], ["Ga", "4e", 0, 0, 0.3036], ["Ga", "4e", 0, 0, 0.397], ["Ga", "8g", 0, 0.5, 0.0484]], "relaxed_in": "r²SCAN", "before_relaxation": {"source": "a calculated one from the Materials Project", "space_group": "I4/mmm", "cell": {"a": 4.393, "c": 26.303}, "sites": [["La", "4e", 0, 0, 0.1454], ["Ni", "2a", 0, 0, 0], ["Ga", "4d", 0, 0.5, 0.25], ["Ga", "4e", 0, 0, 0.3026], ["Ga", "4e", 0, 0, 0.3956], ["Ga", "8g", 0, 0.5, 0.0495]]}}, "notes_on_the_results": {"notes": ["The relaxed crystal is itself among the listed phases, one from the Materials Project, and the Materials Project or the COD lists a sample in its space group.", "No moments survive from a start with parallel spins."]}, "run_times": {"relaxation_and_ground_state": ["r²SCAN single point, 4 runs (13 atoms): from 9 s (128 k-points, light settings) to 20 s (400 k-points) on 4 vCPUs (AMD EPYC), summing to 61 s.", "r²SCAN relaxation (13 atoms, 144 k-points, 5 steps): 10 s on 16 vCPUs (AMD EPYC).", "r²SCAN single point with band energies, 4 runs (13 atoms, 243 k-points): from 9 s (bands at 54 k-points) to 16 s (bands at 293 k-points) on 16 vCPUs (AMD EPYC), summing to 46 s.", "Together these used 19 vCPU-minutes."]}}